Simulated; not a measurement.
{"formula": "PbB4O7", "space_group": "Pmn2_1", "property": "Seebeck coefficient against doping and temperature", "of": {"carriers": "holes"}, "method": {"name": "Boltzmann equation at a constant relaxation time, on HSE06's bands with spin–orbit coupling, as our own script fitted them to its levels and r²SCAN's", "program": "The DFT code and BoltzTraP2 26.3.1", "known_error": "In our only tests with gaps over 1 eV in r²SCAN, on three oxides and TiCoSb, whose gaps reach 2.2 eV, it fell short of all 14 measured coefficients, typically by a third. Our checks add no k-points between the lines that a note describes, so a value can occasionally be off by several times what they show, above all where many bands cross near an edge, as in a supercell."}, "notes": ["Each mass is that of one parabolic band with as many holes and the same conductivity or Seebeck coefficient.", "The values without an axis are for grains of all orientations side by side.", "While one sign of carrier conducts, the coefficient depends on how the relaxation time changes with energy, and not on its length. The second set of values has scattering in proportion to the density of states, which in doped crystals missed measurements by more, nearly always falling short, and sometimes had the wrong sign.", "Doping only moves the Fermi level in the static crystal's bands, which is crude at 10²¹ per cm³. Phonon drag and polarons are left out, and whether the crystal can be so doped or so heated isn't calculated.", "The remaining notes are on the crystal's structure and ground state.", "The gap in r²SCAN is typically 20 to 30% too narrow, by our tests.", "With spin–orbit coupling a gap in r²SCAN is usually too narrow, so it needn't be nearer the real one than the gap without."], "caution": "Some of these results are doubtful; see the notes after them.", "structure": {"cell": {"a": 10.858, "b": 4.46, "c": 4.249}, "sites": [["Pb", "2a", 0, 0.1962, 0], ["B", "4b", 0.1221, 0.6741, 0.4926], ["B", "4b", 0.2485, 0.8233, 0.9653], ["O", "2a", 0, 0.7641, 0.3852], ["O", "4b", 0.1367, 0.7304, 0.8245], ["O", "4b", 0.1446, 0.3609, 0.419], ["O", "4b", 0.2194, 0.872, 0.3197]], "relaxed_in": "r²SCAN", "starting_structure": "a measured one from the Crystallography Open Database"}, "values": {"net_doping_per_cm3": [1e+18, 1e+19, 1e+20, 1e+21], "seebeck_coefficient_microvolt_per_K": {"300 K": [568, 371, 186, 60], "600 K": [672, 474, 282, 125], "900 K": [739, 541, 345, 171]}, "seebeck_coefficient_with_scattering_by_density_of_states_microvolt_per_K": {"300 K": [512, 315, 134, 14], "600 K": [602, 404, 212, 57], "900 K": [662, 464, 269, 103]}, "seebeck_coefficient_by_axis_microvolt_per_K": {"a": {"300 K": [563, 366, 181, 25], "600 K": [642, 444, 248, 65], "900 K": [684, 486, 289, 100]}, "b": {"300 K": [574, 377, 192, 77], "600 K": [691, 493, 301, 147], "900 K": [762, 564, 368, 190]}, "c": {"300 K": [566, 370, 188, 78], "600 K": [690, 492, 301, 152], "900 K": [765, 567, 372, 195]}}, "conductivity_over_relaxation_time_1e18_per_ohm_m_s": {"300 K": [0.016, 0.16, 1.6, 13], "600 K": [0.014, 0.14, 1.4, 12], "900 K": [0.013, 0.13, 1.3, 12]}, "conductivity_over_relaxation_time_by_axis_1e18_per_ohm_m_s": {"a": {"300 K": [0.02, 0.2, 2.0, 13], "600 K": [0.016, 0.16, 1.6, 10], "900 K": [0.012, 0.12, 1.1, 8.0]}, "b": {"300 K": [0.015, 0.15, 1.5, 14], "600 K": [0.014, 0.14, 1.4, 14], "900 K": [0.014, 0.14, 1.4, 14]}, "c": {"300 K": [0.013, 0.13, 1.3, 12], "600 K": [0.012, 0.12, 1.2, 12], "900 K": [0.012, 0.12, 1.2, 12]}}, "fermi_level_below_the_valence_band_top_eV": {"300 K": [-0.11, -0.04, 0.03, 0.17], "600 K": [-0.27, -0.15, -0.03, 0.15], "900 K": [-0.47, -0.29, -0.1, 0.12]}, "conductivity_mass_in_electron_masses": {"300 K": [1.8, 1.8, 1.8, 2.2], "600 K": [2.0, 2.0, 2.0, 2.3], "900 K": [2.2, 2.2, 2.2, 2.4]}, "seebeck_mass_in_electron_masses": {"300 K": [1.8, 1.8, 1.8, 2.0], "600 K": [2.0, 2.0, 2.0, 2.4], "900 K": [2.2, 2.2, 2.3, 2.5]}, "highest_power_factor_over_relaxation_time_1e10_W_per_m_K2_s": {"300 K": 6.1, "600 K": 19, "900 K": 34}, "doping_at_that_power_factor_per_cm3": {"300 K": 3e+20, "600 K": 1e+21, "900 K": 1e+21}, "seebeck_coefficient_at_that_power_factor_microvolt_per_K": {"300 K": 122, "600 K": 125, "900 K": 171}, "gap_of_these_bands_eV": 5.06}, "ground_state": {"method": "r²SCAN", "program": "dft", "energy_above_hull_meV_per_atom": 0, "magnetic_order": "none"}, "notes_on_the_results": {"notes": ["The bands are r²SCAN's, corrected by a fit to HSE06's own levels at 38 k-points. Near the edges the fit misses a point that is left out of it by about 3 meV, on average.", "The bands have a gap of 5.06 eV, against a gap of 4.22 eV in r²SCAN with spin–orbit coupling.", "Within 0.3 eV of their top, the valence bands have maxima at the zone-boundary point k = (0, 0.5, 0) (one valley) and at the zone-boundary point k = (0.5, 0.5, 0) (one valley, in one spin–orbit branch, 0.20 eV lower). Here k is in the reciprocal axes of the conventional cell. Valleys with a barrier of under 15 meV between them count as one. Where the coupling parts the spins, a valley that is named for a point may lie beside it. Where two bands cross, the interpolation can make the crossing look like a valley.", "The sums count the calculated bands' states within 1.2 eV of the band edges, with BoltzTraP2's limit on the Fermi function's argument (fd._FD_XMAX) set to 60. For the second set, our script finds the mean squared velocity at each energy in bins of 0.005 meV, on up to eight randomly shifted k-meshes.", "BoltzTraP2 interpolated the bands from 720 k-points that symmetry leaves distinct, and misses further points near the edges by about 1 meV. The crystal's lattice planes lie up to 10.9 Å apart, so each k-point near a band edge was put on a line of 16 across the zone, at right angles to those planes. As a check, the sums were repeated with lines of half as many, and with a Fourier series that is smoother from one line to the next, each time with other random shifts. That changes the given tables of Seebeck coefficients and conductivities by 3% or less, with a coefficient's size taken as at least 86 μV/K and at most 500.", "The highest power factor is sought among the dopings of 10¹⁷ to 10²¹ per cm³ that give the coefficient the carriers' own sign, and leave the Fermi level within 0.5 eV of the gap. At 600 and 900 K it is still rising at one of those limits."]}, "run_times": {"this_property": ["r²SCAN+SOC single point with band energies, 5 runs (24 atoms, 60 k-points): from 12 s (bands at 12 k-points) to 38 s (bands at 69 k-points) on 16 vCPUs, summing to 1.9 min.", "Gaussian-process model of a hybrid's correction to the bands, 3 runs: 1 to 2 s each on 4 vCPUs (AMD EPYC), summing to 5 s.", "HSE06+SOC single point with band energies, 2 runs (24 atoms, 18 k-points, light settings): 83 s (bands at 12 k-points) and 5.2 min (bands at 18 k-points) on 16 vCPUs.", "r²SCAN+SOC single point with band energies, 6 runs (24 atoms, 60 k-points): from 1.8 min to 2.7 min (both of those: bands at 96 k-points) on 16 vCPUs (Intel Xeon), summing to 13 min.", "BoltzTraP2, band interpolation and Boltzmann transport, 3 runs (24 atoms, 12 bands): from 32 s (400 irreducible k-points) to 43 s (720 irreducible k-points) on 4 vCPUs, summing to 1.8 min.", "BoltzTraP2, band interpolation and search for valleys (24 atoms, 12 bands, 151 irreducible k-points): 3 s on 4 vCPUs (Intel Xeon).", "Together these used 5.9 vCPU-hours."]}}